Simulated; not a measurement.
{"formula": "PBr7", "space_group": "Pnma", "property": "lattice thermal conductivity", "of": {"temperature_K": 600}, "method": {"name": "the phonons' Boltzmann equation with three-phonon, four-phonon and isotope scattering, and wave-like tunnelling between branches, on forces from r²SCAN+rVV10", "program": "The DFT code, phono3py 4.13 and FourPhonon 1.3, with our own scripts for the force constants", "known_error": "In our tests near 300 K, some in PBEsol, crystals that were too anharmonic for this method or had imaginary modes came out at 0.3 to 4 times the measured value."}, "notes": ["An element's sites are numbered in the order in which the structure lists them.", "Wavevectors q are in the reciprocal axes of the conventional cell.", "The remaining notes are on the crystal's structure and ground state.", "The gap of a halide in r²SCAN+rVV10 is typically 25 to 35% too narrow, by our tests."], "caution": "Some of these results are doubtful; see the notes after them.", "values": {"conductivity_W_per_m_K": null}, "structure": {"cell": {"a": 9.432, "b": 7.595, "c": 14.328}, "sites": [["P", "4c", 0.1124, 0.25, 0.153], ["Br", "4c", 0.0708, 0.25, 0.3017], ["Br", "4c", 0.065, 0.25, 0.5232], ["Br", "4c", 0.0848, 0.25, 0.7985], ["Br", "4c", 0.3121, 0.25, 0.8766], ["Br", "4c", 0.4137, 0.25, 0.4223], ["Br", "8d", 0.2369, 0.0226, 0.1133]], "relaxed_in": "r²SCAN+rVV10", "starting_structure": "a measured one from the Crystallography Open Database"}, "ground_state": {"method": "r²SCAN+rVV10", "program": "dft", "energy_above_hull_meV_per_atom": 0, "magnetic_order": "none"}, "notes_on_the_results": {"notes": ["The conductivity isn't settled, since at 600 K the calculated widths of its phonons are on average 26.2% of their frequencies, counting none as over 100%, and we trust this perturbation theory only up to 8%. Without four-phonon scattering, whose calculated rates are unsure once they are so high, the mean width would be 14.0%. The fitted force constants give no imaginary phonon.", "Much of the heat would pass by tunnelling between modes, which this method overestimates in a crystal of weakly bound layers, chains or molecules. The solution itself came to 0.21 W/(m K), as a mean over directions. That and the figures below may be far off, and count as no values. In our tests, crystals that were too anharmonic mostly came out at 0.4 to 0.9 times their measured conductivities, but CuI at 4 times. The force constants were fitted to the forces in 46 randomly displaced supercells, with Born charges found by perturbation theory with r²SCAN.", "By direction, the solution came to 0.28 W/(m K) along a, 0.16 along b and 0.20 along c. The lowest isn't settled, since much of it is tunnelling between modes, which this method overestimates across weakly bound layers or chains. The middle principal value, 0.20, may be too high, since 91% of it is tunnelling between modes, which this method overestimates across weakly bound chains or molecules.", "The heat capacity is 1.27 MJ/(m³ K). In displacements as large as classical thermal motion's, the cubic forces are 28% of the harmonic ones. The strongest bonds set that figure, which says little of a loosely held atom. Over all the modes, most of which carry little heat, the phonons' widths are on average 26.2% of their frequencies, and would be 14.0% without four-phonon scattering. Four-phonon collisions make 36% of the scattering of those that carry the heat.", "Half of the heat is carried by phonons below 21 cm⁻¹, and nine tenths below 127, in a spectrum that reaches 478 and whose widest gap runs from 237 to 452. Half is carried by free paths of over 0.51 nm, in modes that hold 1.9% of the heat capacity. Half is carried by phonons that are faster than 0.87 km/s, and half by those that live longer than 0.62 ps. These medians follow whichever modes still carry the heat, so more scattering can raise them.", "By frequency, in steps of 20 cm⁻¹ from zero, the shares of the heat are 49, 21, 11, 4, 1, 3, 3 and 2%, with 5% above 160. By branch, counted from the lowest at each wavevector, the first 6 carry 17, 18, 12, 4, 4 and 4%, and the other 90 together 42%.", "These are the 8 modes with the largest shares of the heat on this mesh of 147 wavevectors, each with its number of equivalent wavevectors, its frequency, speed and lifetime, and their joint share: branch 3 at q = (1/7, 0, 0), ×2, 12 cm⁻¹, 2.3 km/s, 4.2 ps, 5.6%; branch 3 at q = (1/7, 1/7, 0), ×4, 16 cm⁻¹, 1.7 km/s, 1.4 ps, 2.3%; branch 1 at q = (1/7, 0, 1/3), ×4, 8 cm⁻¹, 1.1 km/s, 2.5 ps, 2.3%; branch 1 at q = (1/7, 1/7, 1/3), ×8, 10 cm⁻¹, 1.1 km/s, 1.6 ps, 2.3%; branch 1 at q = (1/7, 0, 0), ×2, 5 cm⁻¹, 1.3 km/s, 5.5 ps, 2.2%; branch 3 at q = (0, 1/7, 0), ×2, 10 cm⁻¹, 1.5 km/s, 2.8 ps, 2.2%; branch 2 at q = (1/7, 1/7, 0), ×4, 7 cm⁻¹, 1.1 km/s, 3.0 ps, 1.9%; branch 2 at q = (2/7, 0, 1/3), ×4, 13 cm⁻¹, 1.4 km/s, 1.8 ps, 1.9%. The modes nearest Γ also stand for the longer waves that the mesh misses, so their shares, and those of the lowest frequencies, depend on the mesh. The four-phonon rates are sampled at random, so the lifetime and share of a mode that is scattered mostly that way can be far off.", "It would be 16% higher without four-phonon scattering, the same with one isotope of each element, and the same by relaxation times, which treat every collision as resisting the flow. Tunnelling between modes gives 87% of it, or 0.19 W/(m K), which is left out of the shares of the heat above. In grains of 100 nm, whose walls scatter every phonon, it is 0.21 W/(m K), or 100% as much. That includes 0.19 W/(m K) of tunnelling, which was calculated again with the walls' scattering added to the modes' widths. Of the heat in those grains, tunnelling aside, half is carried below 21 cm⁻¹ and nine tenths below 127, and the lowest three branches carry 46%. Tunnelling isn't calculated again for the mean values without four-phonon scattering and with one isotope of each element, but is held at 0.19 W/(m K).", "By the fitted force constants, the lowest optical mode at Γ is 15 cm⁻¹, with 99% of its kinetic energy on Br (43% on Br5 and 17% on Br1); and the lowest mode of the waves that double the cell, at q = (0, 0, 1/2), is 11 cm⁻¹, moving the atoms mostly along a, with 95% of its kinetic energy on Br (25% on Br6 and 17% on Br5). Under 40 cm⁻¹ the fit can be off by tens of cm⁻¹, and can hide a weak instability. A mode can be low because its atoms are heavy, so these shares needn't show which atom is held most loosely.", "At 600 K its phonons are strongly damped. Heat then also shifts their frequencies, which is left out, and can change the value by a third or more.", "A separate calculation of its harmonic spectrum, by frozen waves, found no imaginary mode at its own wavevectors.", "The remaining notes are on the crystal's structure and ground state.", "Its volume ends 6% smaller than in the measured structure from which it began. The calculation leaves out thermal and zero-point expansion."]}, "run_times": {"this_property": ["Drawing of randomly displaced supercells: 2 s on 4 vCPUs (AMD EPYC).", "r²SCAN+rVV10 single point, 50 runs: from 8 s (96 atoms, 2 k-points) to 71 s (160 atoms, 2×2×2 k-mesh) on 16 vCPUs, summing to 18 min.", "r²SCAN DFPT permittivity and Born charges with their ground state (32 atoms, 18 k-points, further k-points of its own for the field's response): 74 s on 16 vCPUs (Intel Xeon).", "phono3py and FourPhonon, phonon Boltzmann transport with three-phonon scattering and randomly sampled four-phonon processes, after a fit of force constants to given forces (32 atoms, 147 three-phonon q-points): 8.5 min on 16 vCPUs (AMD EPYC).", "Together these used 7.5 vCPU-hours."]}}